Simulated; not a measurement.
{"material": "amorphous Hf₀.₆In₀.₄O₁.₈ on GaN", "family": "amorphous insulators on GaN and silicon carbide", "design": {"channel": "GaN", "host": "Hf", "guest": "In", "share": 0.4, "nitrogen": 0}, "what": "one periodic stack of amorphous Hf₀.₆In₀.₄O₁.₈ and GaN(0001), with two interfaces", "formula": "Ga120Hf24In16H18N120O81", "method": "Quenched from the melt with the learned potential PET-MAD, and partly relaxed in r²SCAN with the channel's inner planes held. The barriers use this stack's line-up, HSE06 edges for the channel, and dielectric-dependent PBE0 edges for the vibrating glass. The channel is two mirrored halves, whose backs are capped with hydrogen and face each other across a gap.", "check_against_measurements": {"summary": "Barriers for holes were compared with 18 photoemission values from three groups, mostly of simple oxides on GaN. A change of insulator within one group's values was 0.63 eV off, against 1.03 eV for predicting no change, but among the metal oxides alone it was hardly better than predicting no change. Barriers for electrons failed the same check (1.6 eV off, no better than no change), and oxynitrides, the interface's own dipole and the other properties are unchecked.", "properties": {"barrier for holes": {"bar": "missed, with an error in a change of 0.63 eV, where 0.5 was allowed and predicting no change gives 1.03", "least_change_taken_as_resolved": "0.65 eV"}}, "failed": {"barrier for electrons": "an error in a change of 1.63 eV, against a bar of 0.50 and 1.60 for predicting no change"}}, "known_limit": "Against 12 measured cases on GaN and SiC, ten of this method's conduction edges were within about 0.8 eV, as often high as low. MgO's was about 3 eV too low, and that of an oxide of Al and Ti 1.5 eV too high. So a change in the barrier for electrons between insulators was no better than predicting none.", "caveats": ["By our own rule, a cell is partly crystallised if its cations' strongest Bragg peak is over half a perfect crystal's. Glassy ones have 0.15 to 0.4 of it, and some lie between.", "The hybrid's gaps of these glasses can miss those of real films by about 2 eV either way. Silica's is 9.9 eV against a measured 8.9 (Afanas'ev and Stesmans, 2000), and MgO's barriers on GaN are 2.3 eV for holes and 0.1 for electrons, against a measured 1.2 and 2.8 (Supardan and colleagues, 2019)."], "against_photoemission": "This very pair wasn't compared. In the check's HfO₂ on GaN, the barrier for holes is 0.31 eV above the median of 2 series of measurements (whose values span 1.3 eV). This design may miss by another amount.", "quench_ps": 13.8, "partly_crystallised": false, "strongest_bragg_peak_of_the_cations": 0.251, "barriers_ev": {"electrons": 0.649, "holes": 0.726}, "r2scan_gap_at_one_k_point_ev": 2.361, "largest_force_left_ev_angstrom": 0.11, "structure_from_learned_potential": {"lattice_angstrom": [[9.567, 5.524, 0.0], [-9.567, 5.524, 0.0], [0.0, 0.0, 45.231]], "sites_fractional": [["Ga", 0.998, 0.5006, 0.6196], ["Ga", 0.1615, 0.8328, 0.6191], ["Ga", 0.9958, 0.9991, 0.6177], ["Ga", 0.1613, 0.329, 0.6203], ["Ga", 0.325, 0.6631, 0.622], ["Ga", 0.3262, 0.1613, 0.6194], ["Ga", 0.4945, 0.4964, 0.6185], ["Ga", 0.6598, 0.8292, 0.6201], ["Ga", 0.4989, 0.0021, 0.6243], ["Ga", 0.6657, 0.3342, 0.6211], ["Ga", 0.8327, 0.6671, 0.6195], ["Ga", 0.8292, 0.1609, 0.6191], ["N", 0.1637, 0.6671, 0.6057], ["N", 0.3324, 0.9975, 0.6068], ["N", 0.1624, 0.1658, 0.6048], ["N", 0.3281, 0.4977, 0.6062], ["N", 0.4939, 0.8324, 0.608], ["N", 0.4964, 0.3291, 0.6065], ["N", 0.6632, 0.664, 0.6062], ["N", 0.8263, 0.994, 0.605], ["N", 0.664, 0.1667, 0.6067], ["N", 0.831, 0.4993, 0.6059], ["N", 0.9953, 0.8323, 0.6047], ["N", 0.9959, 0.3315, 0.6066], ["Ga", 0.1668, 0.6668, 0.5629], ["Ga", 0.3342, 0.9996, 0.5634], ["Ga", 0.1665, 0.1671, 0.5623], ["Ga", 0.3324, 0.5, 0.563], ["Ga", 0.4987, 0.8337, 0.564], ["Ga", 0.5, 0.3326, 0.563], ["Ga", 0.6666, 0.6668, 0.5629], ["Ga", 0.8322, 0.999, 0.5623], ["Ga", 0.6656, 0.1664, 0.5635], ["Ga", 0.833, 0.4996, 0.5629], ["Ga", 0.9995, 0.833, 0.5622], ["Ga", 0.9997, 0.3332, 0.5631], ["N", 0.0, 0.5, 0.5487], ["N", 0.1667, 0.8333, 0.5487], ["N", 0.0, 0.0, 0.5487], ["N", 0.1667, 0.3333, 0.5487], ["N", 0.3333, 0.6667, 0.5487], ["N", 0.3333, 0.1667, 0.5487], ["N", 0.5, 0.5, 0.5487], ["N", 0.6667, 0.8333, 0.5487], ["N", 0.5, 0.0, 0.5487], ["N", 0.6667, 0.3333, 0.5487], ["N", 0.8333, 0.6667, 0.5487], ["N", 0.8333, 0.1667, 0.5487], ["Ga", 0.0, 0.5, 0.5055], ["Ga", 0.1667, 0.8333, 0.5055], ["Ga", 0.0, 0.0, 0.5055], ["Ga", 0.1667, 0.3333, 0.5055], ["Ga", 0.3333, 0.6667, 0.5055], ["Ga", 0.3333, 0.1667, 0.5055], ["Ga", 0.5, 0.5, 0.5055], ["Ga", 0.6667, 0.8333, 0.5055], ["Ga", 0.5, 0.0, 0.5055], ["Ga", 0.6667, 0.3333, 0.5055], ["Ga", 0.8333, 0.6667, 0.5055], ["Ga", 0.8333, 0.1667, 0.5055], ["N", 0.1667, 0.6667, 0.4913], ["N", 0.3333, 1.0, 0.4913], ["N", 0.1667, 0.1667, 0.4913], ["N", 0.3333, 0.5, 0.4913], ["N", 0.5, 0.8333, 0.4913], ["N", 0.5, 0.3333, 0.4913], ["N", 0.6667, 0.6667, 0.4913], ["N", 0.8333, 1.0, 0.4913], ["N", 0.6667, 0.1667, 0.4913], ["N", 0.8333, 0.5, 0.4913], ["N", 0.0, 0.8333, 0.4913], ["N", 1.0, 0.3333, 0.4913], ["Ga", 0.1667, 0.6667, 0.4481], ["Ga", 0.3333, 1.0, 0.4481], ["Ga", 0.1667, 0.1667, 0.4481], ["Ga", 0.3333, 0.5, 0.4481], ["Ga", 0.5, 0.8333, 0.4481], ["Ga", 0.5, 0.3333, 0.4481], ["Ga", 0.6667, 0.6667, 0.4481], ["Ga", 0.8333, 1.0, 0.4481], ["Ga", 0.6667, 0.1667, 0.4481], ["Ga", 0.8333, 0.5, 0.4481], ["Ga", 0.0, 0.8333, 0.4481], ["Ga", 1.0, 0.3333, 0.4481], ["N", 0.0, 0.5, 0.4339], ["N", 0.1667, 0.8333, 0.4339], ["N", 0.0, 0.0, 0.4339], ["N", 0.1667, 0.3333, 0.4339], ["N", 0.3333, 0.6667, 0.4339], ["N", 0.3333, 0.1667, 0.4339], ["N", 0.5, 0.5, 0.4339], ["N", 0.6667, 0.8333, 0.4339], ["N", 0.5, 0.0, 0.4339], ["N", 0.6667, 0.3333, 0.4339], ["N", 0.8333, 0.6667, 0.4339], ["N", 0.8333, 0.1667, 0.4339], ["Ga", 0.0, 0.5, 0.3906], ["Ga", 0.1667, 0.8333, 0.3906], ["Ga", 0.0, 0.0, 0.3906], ["Ga", 0.1667, 0.3333, 0.3906], ["Ga", 0.3333, 0.6667, 0.3906], ["Ga", 0.3333, 0.1667, 0.3906], ["Ga", 0.5, 0.5, 0.3906], ["Ga", 0.6667, 0.8333, 0.3906], ["Ga", 0.5, 0.0, 0.3906], ["Ga", 0.6667, 0.3333, 0.3906], ["Ga", 0.8333, 0.6667, 0.3906], ["Ga", 0.8333, 0.1667, 0.3906], ["N", 0.1667, 0.6667, 0.3765], ["N", 0.3333, 1.0, 0.3765], ["N", 0.1667, 0.1667, 0.3765], ["N", 0.3333, 0.5, 0.3765], ["N", 0.5, 0.8333, 0.3765], ["N", 0.5, 0.3333, 0.3765], ["N", 0.6667, 0.6667, 0.3765], ["N", 0.8333, 1.0, 0.3765], ["N", 0.6667, 0.1667, 0.3765], ["N", 0.8333, 0.5, 0.3765], ["N", 0.0, 0.8333, 0.3765], ["N", 1.0, 0.3333, 0.3765], ["H", 0.3333, 1.0, 0.3539], ["H", 0.1667, 0.1667, 0.3539], ["H", 0.3333, 0.5, 0.3539], ["H", 0.5, 0.8333, 0.3539], ["H", 0.6667, 0.6667, 0.3539], ["H", 0.6667, 0.1667, 0.3539], ["H", 0.8333, 0.5, 0.3539], ["H", 0.0, 0.8333, 0.3539], ["H", 1.0, 0.3333, 0.3539], ["Ga", 0.0008, 0.4998, 0.9999], ["Ga", 0.1657, 0.8296, 0.9995], ["Ga", 0.9913, 0.9903, 0.004], ["Ga", 0.1681, 0.336, 0.0026], ["Ga", 0.3335, 0.662, 0.9984], ["Ga", 0.3407, 0.164, 0.0043], ["Ga", 0.5001, 0.4952, 0.0008], ["Ga", 0.6641, 0.8281, 1.0], ["Ga", 0.5014, 0.9986, 0.9961], ["Ga", 0.6686, 0.3313, 0.0007], ["Ga", 0.8348, 0.6636, 0.9987], ["Ga", 0.8318, 0.1649, 0.0019], ["N", 0.1692, 0.6649, 0.0139], ["N", 0.3342, 0.9928, 0.0141], ["N", 0.1651, 0.1622, 0.0137], ["N", 0.3367, 0.5001, 0.0149], ["N", 0.4986, 0.8308, 0.0124], ["N", 0.5032, 0.3337, 0.016], ["N", 0.6677, 0.6635, 0.0138], ["N", 0.8276, 0.9955, 0.0154], ["N", 0.6638, 0.1622, 0.0142], ["N", 0.8347, 0.4995, 0.014], ["N", 0.9992, 0.8275, 0.0147], ["N", 0.9994, 0.3324, 0.0148], ["Ga", 0.1674, 0.6663, 0.0569], ["Ga", 0.3339, 0.9975, 0.0573], ["Ga", 0.1666, 0.1664, 0.0578], ["Ga", 0.3346, 0.5013, 0.0577], ["Ga", 0.4995, 0.8334, 0.0562], ["Ga", 0.5014, 0.3345, 0.0583], ["Ga", 0.6674, 0.6666, 0.0571], ["Ga", 0.8317, 0.9993, 0.0582], ["Ga", 0.6652, 0.1654, 0.0571], ["Ga", 0.8337, 0.5003, 0.0571], ["Ga", 1.0, 0.8313, 0.0577], ["Ga", 0.9996, 0.3337, 0.0578], ["N", 0.0, 0.5, 0.0716], ["N", 0.1667, 0.8333, 0.0716], ["N", 0.0, 0.0, 0.0716], ["N", 0.1667, 0.3333, 0.0716], ["N", 0.3333, 0.6667, 0.0716], ["N", 0.3333, 0.1667, 0.0716], ["N", 0.5, 0.5, 0.0716], ["N", 0.6667, 0.8333, 0.0716], ["N", 0.5, 0.0, 0.0716], ["N", 0.6667, 0.3333, 0.0716], ["N", 0.8333, 0.6667, 0.0716], ["N", 0.8333, 0.1667, 0.0716], ["Ga", 0.0, 0.5, 0.1148], ["Ga", 0.1667, 0.8333, 0.1148], ["Ga", 0.0, 0.0, 0.1148], ["Ga", 0.1667, 0.3333, 0.1148], ["Ga", 0.3333, 0.6667, 0.1148], ["Ga", 0.3333, 0.1667, 0.1148], ["Ga", 0.5, 0.5, 0.1148], ["Ga", 0.6667, 0.8333, 0.1148], ["Ga", 0.5, 0.0, 0.1148], ["Ga", 0.6667, 0.3333, 0.1148], ["Ga", 0.8333, 0.6667, 0.1148], ["Ga", 0.8333, 0.1667, 0.1148], ["N", 0.1667, 0.6667, 0.129], ["N", 0.3333, 1.0, 0.129], ["N", 0.1667, 0.1667, 0.129], ["N", 0.3333, 0.5, 0.129], ["N", 0.5, 0.8333, 0.129], ["N", 0.5, 0.3333, 0.129], ["N", 0.6667, 0.6667, 0.129], ["N", 0.8333, 1.0, 0.129], ["N", 0.6667, 0.1667, 0.129], ["N", 0.8333, 0.5, 0.129], ["N", 0.0, 0.8333, 0.129], ["N", 1.0, 0.3333, 0.129], ["Ga", 0.1667, 0.6667, 0.1723], ["Ga", 0.3333, 1.0, 0.1723], ["Ga", 0.1667, 0.1667, 0.1723], ["Ga", 0.3333, 0.5, 0.1723], ["Ga", 0.5, 0.8333, 0.1723], ["Ga", 0.5, 0.3333, 0.1723], ["Ga", 0.6667, 0.6667, 0.1723], ["Ga", 0.8333, 1.0, 0.1723], ["Ga", 0.6667, 0.1667, 0.1723], ["Ga", 0.8333, 0.5, 0.1723], ["Ga", 0.0, 0.8333, 0.1723], ["Ga", 1.0, 0.3333, 0.1723], ["N", 0.0, 0.5, 0.1864], ["N", 0.1667, 0.8333, 0.1864], ["N", 0.0, 0.0, 0.1864], ["N", 0.1667, 0.3333, 0.1864], ["N", 0.3333, 0.6667, 0.1864], ["N", 0.3333, 0.1667, 0.1864], ["N", 0.5, 0.5, 0.1864], ["N", 0.6667, 0.8333, 0.1864], ["N", 0.5, 0.0, 0.1864], ["N", 0.6667, 0.3333, 0.1864], ["N", 0.8333, 0.6667, 0.1864], ["N", 0.8333, 0.1667, 0.1864], ["Ga", 0.0, 0.5, 0.2297], ["Ga", 0.1667, 0.8333, 0.2297], ["Ga", 0.0, 0.0, 0.2297], ["Ga", 0.1667, 0.3333, 0.2297], ["Ga", 0.3333, 0.6667, 0.2297], ["Ga", 0.3333, 0.1667, 0.2297], ["Ga", 0.5, 0.5, 0.2297], ["Ga", 0.6667, 0.8333, 0.2297], ["Ga", 0.5, 0.0, 0.2297], ["Ga", 0.6667, 0.3333, 0.2297], ["Ga", 0.8333, 0.6667, 0.2297], ["Ga", 0.8333, 0.1667, 0.2297], ["N", 0.1667, 0.6667, 0.2438], ["N", 0.3333, 1.0, 0.2438], ["N", 0.1667, 0.1667, 0.2438], ["N", 0.3333, 0.5, 0.2438], ["N", 0.5, 0.8333, 0.2438], ["N", 0.5, 0.3333, 0.2438], ["N", 0.6667, 0.6667, 0.2438], ["N", 0.8333, 1.0, 0.2438], ["N", 0.6667, 0.1667, 0.2438], ["N", 0.8333, 0.5, 0.2438], ["N", 0.0, 0.8333, 0.2438], ["N", 1.0, 0.3333, 0.2438], ["H", 0.3333, 1.0, 0.2664], ["H", 0.1667, 0.1667, 0.2664], ["H", 0.3333, 0.5, 0.2664], ["H", 0.5, 0.8333, 0.2664], ["H", 0.6667, 0.6667, 0.2664], ["H", 0.6667, 0.1667, 0.2664], ["H", 0.8333, 0.5, 0.2664], ["H", 0.0, 0.8333, 0.2664], ["H", 1.0, 0.3333, 0.2664], ["O", 0.8145, 0.1278, 0.6594], ["O", 0.0235, 0.836, 0.8444], ["O", 0.7671, 0.1715, 0.7859], ["Hf", 0.1299, 0.9941, 0.6869], ["O", 0.174, 0.2494, 0.8176], ["O", 0.3834, 0.5004, 0.7693], ["In", 0.7851, 0.4723, 0.8751], ["Hf", 0.1675, 0.1488, 0.9482], ["O", 0.0199, 0.5233, 0.6604], ["Hf", 0.6918, 0.1923, 0.6847], ["In", 0.4704, 0.6661, 0.687], ["O", 0.1502, 0.4908, 0.913], ["Hf", 0.824, 0.0018, 0.9351], ["Hf", 0.8504, 0.2283, 0.7429], ["O", 0.5031, 0.9982, 0.9558], ["O", 0.4912, 0.9931, 0.8637], ["O", 0.3326, 0.2486, 0.7699], ["Hf", 0.1755, 0.6705, 0.9325], ["In", 0.5306, 0.6971, 0.7572], ["In", 0.1035, 0.5519, 0.7607], ["O", 0.2876, 0.1495, 0.6593], ["O", 0.2396, 0.7556, 0.7673], ["O", 0.1289, 0.6109, 0.7135], ["Hf", 0.745, 0.9839, 0.796], ["O", 0.2778, 0.8451, 0.8256], ["Hf", 0.1887, 0.4339, 0.8379], ["O", 0.0108, 0.5061, 0.9596], ["O", 0.0713, 0.3583, 0.7384], ["O", 0.3031, 0.6396, 0.6622], ["O", 0.6974, 0.2809, 0.8465], ["O", 0.6812, 0.3497, 0.6625], ["In", 0.7861, 0.866, 0.8624], ["O", 0.8669, 0.9052, 0.8145], ["Hf", 0.4715, 0.1634, 0.8481], ["O", 0.1291, 0.844, 0.7132], ["O", 0.7606, 0.0611, 0.7149], ["O", 0.9799, 0.0602, 0.8626], ["O", 0.6493, 0.2171, 0.7266], ["O", 0.8333, 0.5649, 0.7135], ["O", 0.157, 0.3215, 0.6616], ["O", 0.5057, 0.3498, 0.7068], ["O", 0.8368, 0.1573, 0.9613], ["O", 0.9805, 0.3252, 0.8483], ["O", 0.4932, 0.6096, 0.908], ["O", 0.5317, 0.8456, 0.7983], ["In", 0.1714, 0.1805, 0.8841], ["In", 0.3071, 0.8264, 0.7235], ["Hf", 0.0856, 0.0353, 0.8272], ["O", 0.952, 0.1102, 0.7668], ["O", 0.7292, 0.8573, 0.7617], ["O", 0.1449, 0.0193, 0.9152], ["In", 0.8488, 0.6946, 0.8171], ["O", 0.4414, 0.1084, 0.8071], ["Hf", 0.8166, 0.9716, 0.6841], ["O", 0.8215, 0.329, 0.9004], ["O", 0.1828, 0.3359, 0.9619], ["O", 0.5919, 0.3551, 0.7707], ["O", 0.0114, 0.1715, 0.9193], ["O", 0.6991, 0.0198, 0.9052], ["O", 0.3294, 0.811, 0.9079], ["O", 0.2621, 0.1022, 0.8537], ["Hf", 0.4681, 0.415, 0.7973], ["Hf", 0.312, 0.4781, 0.9278], ["O", 0.6415, 0.4794, 0.908], ["O", 0.8863, 0.4298, 0.7667], ["In", 0.7942, 0.1749, 0.8687], ["O", 0.2815, 0.4025, 0.8762], ["O", 0.9293, 0.7226, 0.7729], ["O", 0.8364, 0.6551, 0.6607], ["O", 0.6567, 0.8177, 0.6619], ["Hf", 0.4501, 0.8216, 0.8391], ["O", 0.8308, 0.6737, 0.9573], ["In", 0.9424, 0.9098, 0.7572], ["O", 0.9471, 0.9371, 0.7113], ["In", 0.9994, 0.8176, 0.9278], ["O", 0.7292, 0.6362, 0.8586], ["O", 0.6547, 0.3256, 0.9611], ["O", 0.678, 0.8241, 0.9585], ["In", 0.8726, 0.3598, 0.8124], ["O", 0.4621, 0.7803, 0.7228], ["O", 0.2995, 0.4663, 0.7061], ["Hf", 0.6623, 0.651, 0.9338], ["O", 0.2402, 0.1586, 0.7144], ["O", 0.5233, 0.038, 0.6643], ["O", 0.3222, 0.2971, 0.92], ["O", 0.8998, 0.3274, 0.701], ["O", 0.2566, 0.636, 0.8515], ["In", 0.7705, 0.5334, 0.7579], ["O", 0.5042, 0.4942, 0.9591], ["Hf", 0.6676, 0.5237, 0.6872], ["In", 0.1165, 0.7176, 0.8557], ["O", 0.8169, 0.8309, 0.9099], ["O", 0.4039, 0.5243, 0.8266], ["O", 0.7206, 0.0039, 0.8406], ["O", 0.3175, 0.6339, 0.9575], ["O", 0.3802, 0.0144, 0.747], ["O", 0.1288, 0.8354, 0.6592], ["Hf", 0.3262, 0.3216, 0.6858], ["O", 0.1073, 0.4408, 0.7972], ["O", 0.348, 0.1705, 0.9638], ["O", 0.9854, 0.0005, 0.6585], ["O", 0.5064, 0.3682, 0.8423], ["O", 0.0286, 0.674, 0.9008], ["Hf", 0.4997, 0.9918, 0.9123], ["O", 0.4916, 0.1674, 0.9022], ["O", 0.1279, 0.9811, 0.7867], ["O", 0.5631, 0.7451, 0.8593], ["O", 0.4929, 0.4881, 0.66], ["O", 0.9806, 0.9851, 0.9626], ["O", 0.1443, 0.8058, 0.9588], ["Hf", 0.5129, 0.3027, 0.9337], ["In", 0.9555, 0.3347, 0.9324], ["Hf", 0.2833, 0.9387, 0.7877], ["O", 0.6573, 0.5908, 0.7921], ["Hf", 0.5046, 0.5376, 0.8641], ["O", 0.6196, 0.641, 0.7127], ["In", 0.1653, 0.2911, 0.7704], ["Hf", 0.1092, 0.4394, 0.691], ["O", 0.9185, 0.5522, 0.8357], ["Hf", 0.0061, 0.6652, 0.6865], ["Hf", 0.4601, 0.2188, 0.7415]]}, "structure_after_r2scan": {"lattice_angstrom": [[9.567, 5.524, 0.0], [-9.567, 5.524, 0.0], [0.0, 0.0, 45.231]], "sites_fractional": [["Ga", 0.002, 0.5033, 0.6197], ["Ga", 0.1646, 0.835, 0.6192], ["Ga", 0.9996, 0.0009, 0.6176], ["Ga", 0.1668, 0.3317, 0.6203], ["Ga", 0.329, 0.6651, 0.6213], ["Ga", 0.3302, 0.1633, 0.6206], ["Ga", 0.4994, 0.4981, 0.6189], ["Ga", 0.6642, 0.8312, 0.6194], ["Ga", 0.5039, 0.0045, 0.6246], ["Ga", 0.6698, 0.3355, 0.6213], ["Ga", 0.8357, 0.6682, 0.6197], ["Ga", 0.8337, 0.1633, 0.6184], ["N", 0.1672, 0.6696, 0.6055], ["N", 0.3365, 0.0002, 0.6073], ["N", 0.1672, 0.1674, 0.6052], ["N", 0.3334, 0.4998, 0.606], ["N", 0.498, 0.8349, 0.6078], ["N", 0.4999, 0.3301, 0.6068], ["N", 0.6667, 0.6654, 0.6061], ["N", 0.8305, 0.9959, 0.6047], ["N", 0.6677, 0.1686, 0.6066], ["N", 0.8344, 0.5006, 0.6059], ["N", 0.9979, 0.8338, 0.6047], ["N", 0.0009, 0.3344, 0.6066], ["Ga", 0.1672, 0.6673, 0.5628], ["Ga", 0.3347, 0.0002, 0.5637], ["Ga", 0.1673, 0.1673, 0.5625], ["Ga", 0.3332, 0.5002, 0.5631], ["Ga", 0.4992, 0.8342, 0.564], ["Ga", 0.5001, 0.3325, 0.5633], ["Ga", 0.6671, 0.6668, 0.5629], ["Ga", 0.8327, 0.9992, 0.5622], ["Ga", 0.6658, 0.1666, 0.5635], ["Ga", 0.8334, 0.4998, 0.563], ["Ga", 0.9996, 0.833, 0.5623], ["Ga", 0.0005, 0.3338, 0.5631], ["N", 0.0, 0.5, 0.5487], ["N", 0.1667, 0.8333, 0.5487], ["N", 0.0, 0.0, 0.5487], ["N", 0.1667, 0.3333, 0.5487], ["N", 0.3333, 0.6667, 0.5487], ["N", 0.3333, 0.1667, 0.5487], ["N", 0.5, 0.5, 0.5487], ["N", 0.6667, 0.8333, 0.5487], ["N", 0.5, 0.0, 0.5487], ["N", 0.6667, 0.3333, 0.5487], ["N", 0.8333, 0.6667, 0.5487], ["N", 0.8333, 0.1667, 0.5487], ["Ga", 0.0, 0.5, 0.5055], ["Ga", 0.1667, 0.8333, 0.5055], ["Ga", 0.0, 0.0, 0.5055], ["Ga", 0.1667, 0.3333, 0.5055], ["Ga", 0.3333, 0.6667, 0.5055], ["Ga", 0.3333, 0.1667, 0.5055], ["Ga", 0.5, 0.5, 0.5055], ["Ga", 0.6667, 0.8333, 0.5055], ["Ga", 0.5, 0.0, 0.5055], ["Ga", 0.6667, 0.3333, 0.5055], ["Ga", 0.8333, 0.6667, 0.5055], ["Ga", 0.8333, 0.1667, 0.5055], ["N", 0.1667, 0.6667, 0.4913], ["N", 0.3333, 1.0, 0.4913], ["N", 0.1667, 0.1667, 0.4913], ["N", 0.3333, 0.5, 0.4913], ["N", 0.5, 0.8333, 0.4913], ["N", 0.5, 0.3333, 0.4913], ["N", 0.6667, 0.6667, 0.4913], ["N", 0.8333, 1.0, 0.4913], ["N", 0.6667, 0.1667, 0.4913], ["N", 0.8333, 0.5, 0.4913], ["N", 0.0, 0.8333, 0.4913], ["N", 1.0, 0.3333, 0.4913], ["Ga", 0.1667, 0.6667, 0.4481], ["Ga", 0.3333, 1.0, 0.4481], ["Ga", 0.1667, 0.1667, 0.4481], ["Ga", 0.3333, 0.5, 0.4481], ["Ga", 0.5, 0.8333, 0.4481], ["Ga", 0.5, 0.3333, 0.4481], ["Ga", 0.6667, 0.6667, 0.4481], ["Ga", 0.8333, 1.0, 0.4481], ["Ga", 0.6667, 0.1667, 0.4481], ["Ga", 0.8333, 0.5, 0.4481], ["Ga", 0.0, 0.8333, 0.4481], ["Ga", 1.0, 0.3333, 0.4481], ["N", 0.0, 0.5, 0.4339], ["N", 0.1667, 0.8333, 0.4339], ["N", 0.0, 0.0, 0.4339], ["N", 0.1667, 0.3333, 0.4339], ["N", 0.3333, 0.6667, 0.4339], ["N", 0.3333, 0.1667, 0.4339], ["N", 0.5, 0.5, 0.4339], ["N", 0.6667, 0.8333, 0.4339], ["N", 0.5, 0.0, 0.4339], ["N", 0.6667, 0.3333, 0.4339], ["N", 0.8333, 0.6667, 0.4339], ["N", 0.8333, 0.1667, 0.4339], ["Ga", 0.0, 0.5, 0.3906], ["Ga", 0.1667, 0.8333, 0.3906], ["Ga", 0.0, 0.0, 0.3906], ["Ga", 0.1667, 0.3333, 0.3906], ["Ga", 0.3333, 0.6667, 0.3906], ["Ga", 0.3333, 0.1667, 0.3906], ["Ga", 0.5, 0.5, 0.3906], ["Ga", 0.6667, 0.8333, 0.3906], ["Ga", 0.5, 0.0, 0.3906], ["Ga", 0.6667, 0.3333, 0.3906], ["Ga", 0.8333, 0.6667, 0.3906], ["Ga", 0.8333, 0.1667, 0.3906], ["N", 0.1667, 0.6667, 0.3765], ["N", 0.3333, 1.0, 0.3765], ["N", 0.1667, 0.1667, 0.3765], ["N", 0.3333, 0.5, 0.3765], ["N", 0.5, 0.8333, 0.3765], ["N", 0.5, 0.3333, 0.3765], ["N", 0.6667, 0.6667, 0.3765], ["N", 0.8333, 1.0, 0.3765], ["N", 0.6667, 0.1667, 0.3765], ["N", 0.8333, 0.5, 0.3765], ["N", 0.0, 0.8333, 0.3765], ["N", 1.0, 0.3333, 0.3765], ["H", 0.3333, 1.0, 0.3539], ["H", 0.1667, 0.1667, 0.3539], ["H", 0.3333, 0.5, 0.3539], ["H", 0.5, 0.8333, 0.3539], ["H", 0.6667, 0.6667, 0.3539], ["H", 0.6667, 0.1667, 0.3539], ["H", 0.8333, 0.5, 0.3539], ["H", 0.0, 0.8333, 0.3539], ["H", 1.0, 0.3333, 0.3539], ["Ga", 0.0012, 0.5033, 0.9997], ["Ga", 0.1658, 0.8323, 0.9993], ["Ga", 0.9919, 0.9932, 0.0036], ["Ga", 0.1683, 0.3394, 0.0024], ["Ga", 0.3333, 0.6654, 0.9981], ["Ga", 0.341, 0.167, 0.0038], ["Ga", 0.5005, 0.4986, 0.0006], ["Ga", 0.6646, 0.8319, 0.9999], ["Ga", 0.5016, 0.0017, 0.9961], ["Ga", 0.6685, 0.3341, 0.0003], ["Ga", 0.8349, 0.6662, 0.9982], ["Ga", 0.8321, 0.1685, 0.002], ["N", 0.1696, 0.6681, 0.0139], ["N", 0.3344, 0.996, 0.0139], ["N", 0.1656, 0.1653, 0.0137], ["N", 0.3372, 0.5034, 0.0147], ["N", 0.4988, 0.8336, 0.0124], ["N", 0.5033, 0.3365, 0.0157], ["N", 0.6683, 0.6667, 0.0136], ["N", 0.8286, 0.9987, 0.0153], ["N", 0.6639, 0.1654, 0.0142], ["N", 0.8348, 0.5022, 0.0139], ["N", 0.9993, 0.8302, 0.0145], ["N", 0.0001, 0.3358, 0.0148], ["Ga", 0.1675, 0.6668, 0.0569], ["Ga", 0.3339, 0.998, 0.0571], ["Ga", 0.1666, 0.1667, 0.0577], ["Ga", 0.3348, 0.5018, 0.0576], ["Ga", 0.4994, 0.8337, 0.0562], ["Ga", 0.5015, 0.3348, 0.0581], ["Ga", 0.6675, 0.6669, 0.0569], ["Ga", 0.8317, 0.9996, 0.0581], ["Ga", 0.6651, 0.1659, 0.0571], ["Ga", 0.8336, 0.5006, 0.0569], ["Ga", 0.9999, 0.8315, 0.0575], ["Ga", 0.9996, 0.3342, 0.0577], ["N", 0.0, 0.5, 0.0716], ["N", 0.1667, 0.8333, 0.0716], ["N", 0.0, 0.0, 0.0716], ["N", 0.1667, 0.3333, 0.0716], ["N", 0.3333, 0.6667, 0.0716], ["N", 0.3333, 0.1667, 0.0716], ["N", 0.5, 0.5, 0.0716], ["N", 0.6667, 0.8333, 0.0716], ["N", 0.5, 0.0, 0.0716], ["N", 0.6667, 0.3333, 0.0716], ["N", 0.8333, 0.6667, 0.0716], ["N", 0.8333, 0.1667, 0.0716], ["Ga", 0.0, 0.5, 0.1148], ["Ga", 0.1667, 0.8333, 0.1148], ["Ga", 0.0, 0.0, 0.1148], ["Ga", 0.1667, 0.3333, 0.1148], ["Ga", 0.3333, 0.6667, 0.1148], ["Ga", 0.3333, 0.1667, 0.1148], ["Ga", 0.5, 0.5, 0.1148], ["Ga", 0.6667, 0.8333, 0.1148], ["Ga", 0.5, 0.0, 0.1148], ["Ga", 0.6667, 0.3333, 0.1148], ["Ga", 0.8333, 0.6667, 0.1148], ["Ga", 0.8333, 0.1667, 0.1148], ["N", 0.1667, 0.6667, 0.129], ["N", 0.3333, 1.0, 0.129], ["N", 0.1667, 0.1667, 0.129], ["N", 0.3333, 0.5, 0.129], ["N", 0.5, 0.8333, 0.129], ["N", 0.5, 0.3333, 0.129], ["N", 0.6667, 0.6667, 0.129], ["N", 0.8333, 1.0, 0.129], ["N", 0.6667, 0.1667, 0.129], ["N", 0.8333, 0.5, 0.129], ["N", 0.0, 0.8333, 0.129], ["N", 1.0, 0.3333, 0.129], ["Ga", 0.1667, 0.6667, 0.1723], ["Ga", 0.3333, 1.0, 0.1723], ["Ga", 0.1667, 0.1667, 0.1723], ["Ga", 0.3333, 0.5, 0.1723], ["Ga", 0.5, 0.8333, 0.1723], ["Ga", 0.5, 0.3333, 0.1723], ["Ga", 0.6667, 0.6667, 0.1723], ["Ga", 0.8333, 1.0, 0.1723], ["Ga", 0.6667, 0.1667, 0.1723], ["Ga", 0.8333, 0.5, 0.1723], ["Ga", 0.0, 0.8333, 0.1723], ["Ga", 1.0, 0.3333, 0.1723], ["N", 0.0, 0.5, 0.1864], ["N", 0.1667, 0.8333, 0.1864], ["N", 0.0, 0.0, 0.1864], ["N", 0.1667, 0.3333, 0.1864], ["N", 0.3333, 0.6667, 0.1864], ["N", 0.3333, 0.1667, 0.1864], ["N", 0.5, 0.5, 0.1864], ["N", 0.6667, 0.8333, 0.1864], ["N", 0.5, 0.0, 0.1864], ["N", 0.6667, 0.3333, 0.1864], ["N", 0.8333, 0.6667, 0.1864], ["N", 0.8333, 0.1667, 0.1864], ["Ga", 0.0, 0.5, 0.2297], ["Ga", 0.1667, 0.8333, 0.2297], ["Ga", 0.0, 0.0, 0.2297], ["Ga", 0.1667, 0.3333, 0.2297], ["Ga", 0.3333, 0.6667, 0.2297], ["Ga", 0.3333, 0.1667, 0.2297], ["Ga", 0.5, 0.5, 0.2297], ["Ga", 0.6667, 0.8333, 0.2297], ["Ga", 0.5, 0.0, 0.2297], ["Ga", 0.6667, 0.3333, 0.2297], ["Ga", 0.8333, 0.6667, 0.2297], ["Ga", 0.8333, 0.1667, 0.2297], ["N", 0.1667, 0.6667, 0.2438], ["N", 0.3333, 1.0, 0.2438], ["N", 0.1667, 0.1667, 0.2438], ["N", 0.3333, 0.5, 0.2438], ["N", 0.5, 0.8333, 0.2438], ["N", 0.5, 0.3333, 0.2438], ["N", 0.6667, 0.6667, 0.2438], ["N", 0.8333, 1.0, 0.2438], ["N", 0.6667, 0.1667, 0.2438], ["N", 0.8333, 0.5, 0.2438], ["N", 0.0, 0.8333, 0.2438], ["N", 1.0, 0.3333, 0.2438], ["H", 0.3333, 1.0, 0.2664], ["H", 0.1667, 0.1667, 0.2664], ["H", 0.3333, 0.5, 0.2664], ["H", 0.5, 0.8333, 0.2664], ["H", 0.6667, 0.6667, 0.2664], ["H", 0.6667, 0.1667, 0.2664], ["H", 0.8333, 0.5, 0.2664], ["H", 0.0, 0.8333, 0.2664], ["H", 1.0, 0.3333, 0.2664], ["O", 0.8222, 0.1301, 0.6583], ["O", 0.0273, 0.8491, 0.8423], ["O", 0.7857, 0.1823, 0.7853], ["Hf", 0.1331, 0.0031, 0.688], ["O", 0.179, 0.2638, 0.8123], ["O", 0.3841, 0.5059, 0.7685], ["In", 0.7827, 0.4794, 0.874], ["Hf", 0.1679, 0.1562, 0.9477], ["O", 0.0299, 0.5328, 0.6602], ["Hf", 0.7082, 0.1943, 0.6847], ["In", 0.4825, 0.6727, 0.6857], ["O", 0.1502, 0.4985, 0.9127], ["Hf", 0.8242, 0.0105, 0.9351], ["Hf", 0.8791, 0.2397, 0.7423], ["O", 0.5053, 0.0063, 0.9559], ["O", 0.4925, 0.004, 0.8637], ["O", 0.3693, 0.2652, 0.7688], ["Hf", 0.1764, 0.6796, 0.9314], ["In", 0.5489, 0.6911, 0.7536], ["In", 0.1331, 0.5627, 0.7603], ["O", 0.2983, 0.1553, 0.6611], ["O", 0.251, 0.7713, 0.7655], ["O", 0.146, 0.6251, 0.7123], ["Hf", 0.7326, 0.9882, 0.7972], ["O", 0.2777, 0.8562, 0.825], ["Hf", 0.1929, 0.4411, 0.8359], ["O", 0.0127, 0.5136, 0.9595], ["O", 0.0989, 0.3783, 0.7381], ["O", 0.312, 0.6436, 0.6614], ["O", 0.7015, 0.2891, 0.8459], ["O", 0.6898, 0.3504, 0.6628], ["In", 0.7922, 0.8789, 0.8625], ["O", 0.8728, 0.9225, 0.8119], ["Hf", 0.4783, 0.173, 0.8464], ["O", 0.1468, 0.8589, 0.7127], ["O", 0.7712, 0.0689, 0.7135], ["O", 0.9891, 0.0723, 0.8613], ["O", 0.681, 0.2345, 0.7273], ["O", 0.8458, 0.57, 0.7132], ["O", 0.1735, 0.3324, 0.6612], ["O", 0.5125, 0.3451, 0.7097], ["O", 0.8382, 0.1647, 0.9615], ["O", 0.9857, 0.3318, 0.8476], ["O", 0.4938, 0.6195, 0.9081], ["O", 0.5264, 0.8638, 0.8007], ["In", 0.1784, 0.1891, 0.8834], ["In", 0.3262, 0.8415, 0.7226], ["Hf", 0.0918, 0.0519, 0.8251], ["O", 0.9751, 0.1275, 0.7601], ["O", 0.7292, 0.8747, 0.7614], ["O", 0.1477, 0.0276, 0.9145], ["In", 0.8485, 0.7084, 0.8164], ["O", 0.4552, 0.1188, 0.8052], ["Hf", 0.8229, 0.9732, 0.6837], ["O", 0.824, 0.3411, 0.9001], ["O", 0.1825, 0.3423, 0.9617], ["O", 0.6314, 0.3752, 0.7769], ["O", 0.0106, 0.1776, 0.919], ["O", 0.7009, 0.0308, 0.9055], ["O", 0.334, 0.8211, 0.9079], ["O", 0.2693, 0.1183, 0.8511], ["Hf", 0.4803, 0.4326, 0.7973], ["Hf", 0.312, 0.4865, 0.9276], ["O", 0.64, 0.4894, 0.9068], ["O", 0.91, 0.4382, 0.764], ["In", 0.8021, 0.1889, 0.8687], ["O", 0.2857, 0.4113, 0.8756], ["O", 0.9378, 0.7384, 0.7732], ["O", 0.8402, 0.6545, 0.6607], ["O", 0.6642, 0.8212, 0.6611], ["Hf", 0.4442, 0.8265, 0.8409], ["O", 0.8308, 0.6806, 0.957], ["In", 0.9403, 0.9193, 0.7573], ["O", 0.9428, 0.9252, 0.7105], ["In", 0.0006, 0.8258, 0.9273], ["O", 0.7317, 0.6504, 0.8575], ["O", 0.6563, 0.3346, 0.9607], ["O", 0.6786, 0.832, 0.9585], ["In", 0.8832, 0.3749, 0.8113], ["O", 0.4753, 0.7859, 0.7217], ["O", 0.3189, 0.4802, 0.7055], ["Hf", 0.6625, 0.6606, 0.9338], ["O", 0.2091, 0.1746, 0.7146], ["O", 0.5353, 0.0416, 0.6646], ["O", 0.3225, 0.305, 0.9198], ["O", 0.9211, 0.3299, 0.6995], ["O", 0.2582, 0.6446, 0.8525], ["In", 0.7992, 0.5453, 0.7579], ["O", 0.5062, 0.5019, 0.9588], ["Hf", 0.6774, 0.5193, 0.6876], ["In", 0.1133, 0.723, 0.8537], ["O", 0.8186, 0.8402, 0.9097], ["O", 0.4101, 0.535, 0.8262], ["O", 0.73, 0.0162, 0.8418], ["O", 0.3188, 0.6417, 0.9571], ["O", 0.3983, 0.0298, 0.7463], ["O", 0.1317, 0.8432, 0.6588], ["Hf", 0.3376, 0.3272, 0.6874], ["O", 0.1123, 0.4875, 0.8018], ["O", 0.3484, 0.1779, 0.9634], ["O", 0.9926, 0.0081, 0.6583], ["O", 0.5158, 0.3815, 0.8418], ["O", 0.0316, 0.685, 0.9001], ["Hf", 0.5018, 0.0034, 0.9123], ["O", 0.493, 0.1781, 0.9024], ["O", 0.1404, 0.0003, 0.7847], ["O", 0.5664, 0.756, 0.8593], ["O", 0.5067, 0.4905, 0.6603], ["O", 0.9823, 0.9913, 0.9623], ["O", 0.1456, 0.8124, 0.9586], ["Hf", 0.514, 0.3132, 0.9334], ["In", 0.9553, 0.3426, 0.9323], ["Hf", 0.2905, 0.9487, 0.7866], ["O", 0.6584, 0.6123, 0.7887], ["Hf", 0.5071, 0.5487, 0.8644], ["O", 0.6289, 0.6412, 0.7126], ["In", 0.1929, 0.2783, 0.7613], ["Hf", 0.1282, 0.4536, 0.69], ["O", 0.9138, 0.5612, 0.8348], ["Hf", 0.0196, 0.676, 0.6866], ["Hf", 0.5134, 0.2358, 0.7464]]}, "definitions": "The barrier for holes is the channel's valence edge less the insulator's, and that for electrons is the insulator's conduction edge less the channel's. By our own rule, the glass's valence edge passes over one filled level for every 20 anions, which in oxides usually puts it 0.2 to 0.7 eV under the highest, and with nitrogen can put it further. Its conduction edge passes over up to as many empty levels that are spread over fewer than ten atoms.", "run_times": ["r²SCAN and HSE06 on the channel's crystal (4 atoms): 11 s on 16 vCPUs (Intel Xeon).", "melt, quench and vibrations of the glass with PET-MAD, 6 runs (112 atoms): 2,584 to 2,791 s each on 4 vCPUs (AMD EPYC).", "r²SCAN relaxation of the glass in the DFT code, 6 runs (112 atoms): 167 to 700 s each on 16 vCPUs (AMD EPYC, Intel Xeon).", "levels of the glass in the DFT code, once with HSE06 and twice with dielectric-dependent PBE0, 6 runs (112 atoms): 450 to 1,529 s each on 16 vCPUs (AMD EPYC, Intel Xeon).", "melt and quench of the insulator on the channel with PET-MAD, 10 runs (289 atoms): 1,166 to 2,206 s each on 16 vCPUs (AMD EPYC).", "r²SCAN relaxation of the stack in the DFT code, 10 runs (379 atoms): 403 to 1,829 s each on 16 vCPUs (AMD EPYC, Intel Xeon)."]}